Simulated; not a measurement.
{"formula": "LuCo3", "space_group": "R-3m", "property": "relaxed structure and ground state", "method": {"name": "r²SCAN", "program": "VASP 6.6.1", "in_general": "The crystal is relaxed with density functional theory in VASP, a plane-wave PAW code, using r²SCAN, a meta-GGA functional, with spin. DFT starts from a learned potential's guess (PET-MAD or PET-OMat) where that lies near the starting structure, and from the starting structure too where the guess goes far. A few collinear magnetic orders are tried wherever a moment survives, and the relaxation keeps the starting symmetry unless such an order lowers it. All this is at 0 K, for perfectly ordered crystals, without zero-point energy, spin–orbit coupling, a Hubbard U or long-range dispersion forces. VASP gives the energies, forces and stresses, and our own optimiser moves the atoms and the cell, with the stress corrected for the finite cutoff.", "caveats": ["In our tests r²SCAN made most magnetic metals' net moments too large, a few by over half. A weak moment can be several times too large, and even a large one may not be real.", "r²SCAN puts the magnetic metals Cr, Fe and Co too low in energy beside many of their compounds, so one that has been made can seem unstable, most of all where that element is among its competing phases. In our tests, the formation energies of CoSb, Co₂P, Zr₂Co, HfCo₂, FeGe, FeSi and Cr₃Si lay about 0.1 to 0.2 eV per atom above measured ones, but those of Pt's alloys with Cr or Fe (CrPt₃, FePt, FePt₃ and Fe₃Pt) lay about as far below."]}, "notes": ["r²SCAN puts the magnetic metals Cr, Fe and Co too low in energy beside many of their compounds, so one that has been made can seem unstable, most of all where that element is among its competing phases. In our tests, the formation energies of CoSb, Co₂P, Zr₂Co, HfCo₂, FeGe, FeSi and Cr₃Si lay about 0.1 to 0.2 eV per atom above measured ones, but those of Pt's alloys with Cr or Fe (CrPt₃, FePt, FePt₃ and Fe₃Pt) lay about as far below.", "In our tests r²SCAN made most magnetic metals' net moments too large, a few by over half. A weak moment can be several times too large, and even a large one may not be real."], "structure": {"cell": {"a": 4.978, "c": 23.59}, "sites": [["Lu", "3a", 0, 0, 0], ["Lu", "6c", 0, 0, 0.1417], ["Co", "3b", 0, 0, 0.5], ["Co", "6c", 0, 0, 0.3305], ["Co", "18h", 0.1683, 0.8317, 0.2512]], "relaxed_in": "r²SCAN", "starting_structure": "a calculated one from the Materials Project", "before_relaxation": {"space_group": "R-3m", "cell": {"a": 4.92, "c": 24.166}, "sites": [["Lu", "3a", 0, 0, 0], ["Lu", "6c", 0, 0, 0.1397], ["Co", "3b", 0, 0, 0.5], ["Co", "6c", 0, 0, 0.3346], ["Co", "18h", 0.1652, 0.8348, 0.2514]]}}, "values": {"volume_Å3_per_atom": 14.06, "density_g_per_cm3": 10.39, "formation_energy_eV_per_atom": -0.151, "cohesive_energy_eV_per_atom": 4.75, "band_gap_eV": 0.0, "magnetic_order": "ferromagnetic", "net_spin_moment_μB_per_formula_unit": 4.24, "largest_atomic_spin_moment_μB": 1.86}, "notes_on_the_results": {"notes": ["Relaxed LuCo₃: space group R-3m, 12 atoms in the primitive cell, 14.06 Å³ per atom, 10.39 g/cm³", "Neighbours: Lu1 has 18 Co (6 at 2.87 and 12 at 3.15 Å) and 2 Lu at 3.34 Å. Lu2 has 12 Co (6 at 2.86, 3 at 2.93 and 3 at 2.96 Å) and 4 Lu (3 at 3.11 and 1 at 3.34 Å). Co1 has 6 Co at 2.45 Å and 6 Lu at 2.93 Å [icosahedron]. Co2 has 9 Co (3 at 2.37, 3 at 2.46 and 3 at 2.88 Å) and 3 Lu at 2.87 Å. Co3 has 7 Co at 2.37 to 2.51 Å and 5 Lu (2 at 2.86, 1 at 2.96 and 2 at 3.15 Å) [icosahedron].", "Formation energy: −0.151 eV per atom, from hcp Lu (space group P6_3/mmc, ferromagnetic in r²SCAN, unlike the real metal; the moments lower it by about 25 meV per atom) and ferromagnetic fcc Co (space group Fm-3m, lower in r²SCAN than its usual form).", "Cohesive energy: 4.75 eV per atom, from free atoms. The elements' own are Lu 4.31, Co 4.70. These all leave out spin–orbit coupling, which usually lowers a free atom's energy more than a bound one's, and so would probably lower the crystal's cohesive energy.", "Magnetism: ferromagnetic, with a net moment of 4.24 μB per formula unit (μ₀M = 0.878 T). The moments within atomic spheres, whose radii are about 0.4 of each atom's shortest bond and so grow with it, are Lu1 −0.22, Lu2 −0.25, Co1 1.79, Co2 1.86, Co3 1.69 μB. The opposed moments on Lu are too small to count in the order's name, and over 0.5 μB they would make it ferrimagnetic.", "This is the lowest state found from 13 collinear starts. On the structure relaxed from parallel spins, rougher runs with fewer k-points give the states these energies in meV per Co, by the share of pairs that are opposed: parallel, 0; none of Co2–Co3 at 2.37 Å, none of Co1–Co3 at 2.45 Å, all of Co2–Co3 at 2.46 Å and all of Co1–Co2 at 4.00 Å, +76; half of Co2–Co3 at 2.37 Å, half of Co1–Co3 at 2.45 Å, half of Co2–Co3 at 2.46 Å and none of Co1–Co2 at 4.00 Å, +109; all of Co2–Co3 at 2.37 Å, none of Co1–Co3 at 2.45 Å, none of Co2–Co3 at 2.46 Å and none of Co1–Co2 at 4.00 Å, +131. With each relaxed and with the full k-points, the best other state lies 69 meV per Co higher. The list leaves out further states, from +122 up.", "Band gap (r²SCAN): none, so it is a metal. The density of states at the Fermi level, averaged over about 0.1 eV, is 1.00 per eV per atom. Its spin polarisation is 64%, in favour of the minority spin."]}, "run_times": {"this_calculation": ["VASP, r²SCAN single point, 2 runs (12 atoms, light settings): 7.6 min (32 k-points, spin-polarised) and 12 min (196 k-points) on 4 vCPUs (AMD EPYC).", "VASP, r²SCAN single point, 16 runs (spin-polarised): from 6.2 min (12 atoms, 196 k-points, light settings) to 3.1 h (24 atoms, 98 k-points, light settings) on 16 vCPUs, summing to 11 h.", "The learned potential PET-OMat, finite-difference Hessian to precondition DFT's relaxation, 5 runs: from 11 s (12 atoms) to 16 s (24 atoms) on 4 vCPUs (AMD EPYC), summing to 68 s.", "VASP, r²SCAN relaxation, 4 runs (12 atoms, spin-polarised): from 35 min (108 k-points, 6 steps) to 80 min (256 k-points, 5 steps) on 16 vCPUs, summing to 3.7 h.", "VASP, r²SCAN relaxation (24 atoms, 100 k-points, spin-polarised, 5 steps): 54 min on 32 vCPUs (Intel Xeon).", "VASP, r²SCAN single point with band energies (12 atoms, 256 k-points, bands at 98 k-points, spin-polarised): 40 min on 16 vCPUs (AMD EPYC).", "Together these used 269 vCPU-hours."]}}